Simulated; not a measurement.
{"case": "Sn in place of Si at the interface of MoSi₂(110) on Si(111)", "method": "The results below are calculated by density functional theory, and not measured. Each follows the name of its functional. The learned potential PET-MAD relaxed 221 starting structures. From its lowest, r²SCAN in our DFT code (PAW, 500 eV, Gaussian smearing of 0.1 eV) relaxed 22 to 0.02 eV/Å on a shifted 3×3 k-mesh, and gave the listed sites' values on 6×6. The slab has a dipole correction. Its two ends are held, at the distance that PET-MAD's relaxation or else the clean cell gave, unless r²SCAN's stress across it was over 0.3 GPa and so reset that. HSE06, also in our DFT code, ran on the whole cell at r²SCAN's structures. Its value is its difference from r²SCAN on 4×4, added to r²SCAN's. Taking that on 3×3 instead moves the energies and shifts that are given by up to 0.01 eV. For 5 of HSE06's sites our DFT code warned that a state with a gap or unpaired electrons might lie lower, which wasn't pursued. Band edges are the bulk crystal's in the same functional, placed in the cell by the potential at its atoms. For the lower density, only each region's lowest site, and any undistorted rival of a distorted one, were relaxed again by r²SCAN in a wider cell, with spin where they had it and values on 3×3. The meshes leave a change of under about 0.03 eV between the densities unresolved. A site has spin only where a moment is given. Nothing has spin–orbit coupling.", "check_against_measurements": "This method failed its check against measurements: r²SCAN missed 14 segregation and partition energies at silicides and germanides by 0.46 eV (root mean square), against 0.28 eV for guessing zero, though nearly all of those rest on one study each and about half weren't at equilibrium. Its shifts at the lowest site missed 22 measured changes in the effective barrier, mostly at unknown densities of dopant, by 0.26 eV, against 0.29 eV for guessing no change, and had the right sign for only 11 of the 15 that were 0.1 eV or more. No measurement tested the segregation energy from the semiconductor's interior, which site is lowest, the barriers themselves, or any value in HSE06 or at the lower density.", "numerical_checks": "In 24 cases at contacts, r²SCAN single points in VASP came within 0.08 eV of our DFT code's for one segregation energy each and any shift, and a finer k-mesh moved those by up to 0.04 eV. A longer search found no lower site for that energy but for a form of Se in Si that only a dense sheet can take. A slab thinner by a fifth moved four dopants' energies at one contact by up to 0.07 eV from the semiconductor's interior and 0.13 eV from the metal's.", "limits": "This is one ordered interface at 0 K, with one dopant atom in each cell. It has no steps, dislocations, vacancies, clusters or second phases, which can dominate a real sample, and nothing tests whether so much of the dopant would dissolve.", "interface": "Calculated figures here are r²SCAN's, unless another method is named. MoSi₂ (C11b, space group I4/mmm, with a = 3.20 and c = 7.82 Å before straining) is laid with its (110) face on Si(111), and its [0 0 1] direction along the semiconductor's [1 −1 0]. The semiconductor has r²SCAN's own lattice, and the contact is strained to fit it, by −1.5% along that direction and −1.8% across it. That leaves it under a mean compression of 7.0 GPa, which a relaxed film lacks. That stress raises a dopant's energy inside the contact by about 0.22 eV for each 5 Å³ that it adds, and does the opposite for one that shrinks the crystal. This orientation was picked because it fits a small cell, and needn't be the one in which a real film grows. The Si ends in a plane of 4 Si. The next plane has 4 Si, and the one over it 6 Si and 3 Mo. At the interface, 4 Si lie off the contact's own sites, and are counted with it. The bonds from the semiconductor to the contact, up to 1.2 times the sum of the covalent radii, are 4 Si–Si of 2.34 to 2.37 Å. The slab has 29 Å of the semiconductor under 16 Å of the contact. The contact's far face is held on the strained crystal's sites, and is bare. Hydrogen closes every bond of the semiconductor's far face. The learned potential PET-MAD searched over where each crystal ends and how the two lie, with single atoms of Mo and Si added or removed, and r²SCAN relaxed 8 of its lowest structures. The lowest of those was taken. Short anneals with that potential then found no lower arrangement of the same atoms, and in r²SCAN another is only 0.05 eV higher. The search may have missed a lower structure, and kept only abrupt ones, so any mixing or further reaction of the two crystals is left out. The structure wasn't compared with a measured one.", "definitions": "The segregation energy is that of the cell with Sn on the lowest site found at the interface, less that with it on the lowest found in one side's interior, both in place of Si. It is negative where the dopant prefers the interface, which reaches from about 4.5 Å under the boundary to 4.2 Å over it. The boundary is the height at which Si, below, meets MoSi₂. The energies in sites count from that lowest site at the interface. Every cell is neutral and has one dopant, so in an interior too the dopants form a sheet. Its carriers can pass to the other side, 1 to 2 nm away, so that reference isn't a bulk crystal's at a set Fermi level. The shift is the doped cell's barrier for electrons less the clean cell's, from the electrostatic potential at the deep atoms of each side, so that it includes any band bending in the first 1 to 2 nm. The barrier for holes changes by as much the other way. A barrier lies between the Fermi level and a band edge of bulk Si, and is negative where the Fermi level is in that band. Sn was also tried in place of Mo or as an interstitial, with DFT only where the potential put that near the lowest. Sites that replace different atoms are compared at the chemical potentials that the crystals Si and MoSi₂ set.", "warnings": ["Some of these results are doubtful; see the notes after them."], "dopant_density_in_1e14_per_cm2": 1.95, "segregation_energy_eV": {"from the interior of Si": {"r2SCAN": -0.49, "HSE06": -0.49}, "from the interior of MoSi₂": {"r2SCAN": -2.28, "HSE06": -2.27}}, "electron_barrier_shift_eV": {"r2SCAN": -0.04, "HSE06": -0.07}, "lowest_site_at_the_interface": {"relaxed_in": "r2SCAN", "place": "the first atomic layer of MoSi₂", "sort": "in place of Si", "height_over_the_boundary_A": 0.9, "neighbours": "1 Si at 2.53 Å and 1 Mo at 2.66 Å", "replaces_atom": 78}, "partition_energy_eV": {"inside MoSi₂ less inside Si": {"r2SCAN": 1.79, "HSE06": 1.78}}, "barriers_eV": {"r2SCAN": {"clean": {"for electrons": 0.31, "for holes": 0.47}, "doped": {"for electrons": 0.27, "for holes": 0.51}}, "HSE06": {"clean": {"for electrons": 0.44, "for holes": 0.71}, "doped": {"for electrons": 0.37, "for holes": 0.78}}}, "at_a_lower_density_in_r2SCAN": {"dopant_density_in_1e14_per_cm2": 0.49, "segregation_energy_eV": {"from the interior of Si": -0.34, "from the interior of MoSi₂": -2.19}, "electron_barrier_shift_eV": -0.01, "neighbours_at_the_interface": "1 Si at 2.51 Å and 1 Mo at 2.64 Å"}, "sites": [{"relaxed_in": "r2SCAN", "place": "the interior of Si", "sort": "in place of Si", "height_over_the_boundary_A": -14.5, "neighbours": "4 Si at 2.50 to 2.54 Å", "replaces_atom": 36, "counts_as_the_interface": false, "energy_eV": {"r2SCAN": 0.49, "HSE06": 0.49}}, {"relaxed_in": "r2SCAN", "place": "the sixth atomic layer of Si", "sort": "in place of Si", "height_over_the_boundary_A": -8.2, "neighbours": "4 Si at 2.51 to 2.55 Å", "replaces_atom": 49, "counts_as_the_interface": false, "energy_eV": {"r2SCAN": 0.46}}, {"relaxed_in": "r2SCAN", "place": "the third atomic layer of Si", "sort": "in place of Si", "height_over_the_boundary_A": -4.2, "neighbours": "4 Si at 2.51 to 2.57 Å", "replaces_atom": 75, "counts_as_the_interface": true, "energy_eV": {"r2SCAN": 0.36, "HSE06": 0.36}, "electron_barrier_shift_eV": {"r2SCAN": -0.03, "HSE06": -0.03}}, {"relaxed_in": "r2SCAN", "place": "the first atomic layer of Si", "sort": "in place of Si", "height_over_the_boundary_A": -1.2, "neighbours": "4 Si at 2.50 to 2.52 Å", "replaces_atom": 72, "counts_as_the_interface": true, "energy_eV": {"r2SCAN": 0.4}, "electron_barrier_shift_eV": {"r2SCAN": 0.01}}, {"relaxed_in": "r2SCAN", "place": "the first atomic layer of MoSi₂", "sort": "in place of Si", "height_over_the_boundary_A": 0.9, "neighbours": "1 Si at 2.53 Å and 1 Mo at 2.66 Å", "replaces_atom": 78, "counts_as_the_interface": true, "energy_eV": {"r2SCAN": 0.0, "HSE06": 0.0}, "electron_barrier_shift_eV": {"r2SCAN": -0.04, "HSE06": -0.07}}, {"relaxed_in": "r2SCAN", "place": "the first atomic layer of MoSi₂", "sort": "in place of Si", "height_over_the_boundary_A": 0.9, "neighbours": "1 Si at 2.52 Å and 1 Mo at 2.62 Å", "replaces_atom": 78, "moved_off_that_site_A": 1.2, "counts_as_the_interface": true, "energy_eV": {"r2SCAN": 0.03, "HSE06": 0.0}, "electron_barrier_shift_eV": {"r2SCAN": -0.19, "HSE06": -0.25}}, {"relaxed_in": "r2SCAN", "place": "the first atomic layer of MoSi₂", "sort": "in place of Si", "height_over_the_boundary_A": 0.9, "neighbours": "4 Si at 2.51 to 2.75 Å and 2 Mo at 2.99 to 3.07 Å", "replaces_atom": 83, "counts_as_the_interface": true, "energy_eV": {"r2SCAN": 0.13}, "electron_barrier_shift_eV": {"r2SCAN": -0.02}}, {"relaxed_in": "r2SCAN", "place": "the first atomic layer of MoSi₂", "sort": "in place of Si", "height_over_the_boundary_A": 1.0, "neighbours": "3 Si at 2.50 to 2.52 Å and 2 Mo at 2.94 to 3.11 Å", "replaces_atom": 73, "counts_as_the_interface": true, "energy_eV": {"r2SCAN": 0.24}, "electron_barrier_shift_eV": {"r2SCAN": 0.0}}, {"relaxed_in": "r2SCAN", "place": "the interior of MoSi₂", "sort": "in place of Si", "height_over_the_boundary_A": 7.6, "neighbours": "5 Mo at 2.61 to 2.72 Å and 5 Si at 2.62 to 2.76 Å", "replaces_atom": 105, "counts_as_the_interface": false, "energy_eV": {"r2SCAN": 2.28, "HSE06": 2.27}}, {"relaxed_in": "r2SCAN", "place": "the interior of MoSi₂", "sort": "in place of Si", "height_over_the_boundary_A": 7.6, "neighbours": "5 Si at 2.61 to 2.72 Å and 5 Mo at 2.62 to 2.76 Å", "replaces_atom": 96, "counts_as_the_interface": false, "energy_eV": {"r2SCAN": 2.31}}], "change_in_an_electrons_potential_energy": {"about": "In r²SCAN, with the dopant on that lowest site: the median over the other atoms in slices of 4 Å, against the deep atoms of Si.", "height_over_the_boundary_A": [-30, -27, -23, -18, -14, -10, -6, -2, 3, 6, 10, 13, 17], "eV": [0.0, 0.0, 0.0, 0.0, 0.0, 0.0, -0.01, -0.07, 0.07, 0.05, 0.05, 0.04, 0.04]}, "structures": {"about": "Cartesian positions in Å, both relaxed in r²SCAN. The doped one has the lowest site at the interface, and began from PET-MAD's relaxed structure. Atoms count from 1.", "cell": [[7.6993, 0.0, 0.0], [-3.8496, 6.6678, 0.0], [0.0, 0.0, 61.3805]], "boundary_z": 38.17, "held_atoms": [1, 2, 8, 9, 15, 16, 22, 23, 29, 30, 31, 32, 122, 123, 124, 125, 126, 127, 134, 135, 136, 137, 138, 139, 146, 147, 148, 149, 150, 151], "clean": ["Si -1.913 3.330 7.995", "Si 0.012 4.442 8.755", "Si 0.013 4.442 11.109", "Si 1.937 5.554 11.895", "Si 1.938 5.554 14.252", "Si -3.837 6.665 15.038", "Si -3.837 6.665 17.395", "Si -3.837 6.664 7.995", "Si 1.937 1.108 8.755", "Si 1.938 1.108 11.109", "Si 3.862 2.220 11.895", "Si 3.862 2.220 14.252", "Si -1.913 3.331 15.038", "Si -1.912 3.331 17.395", "Si 1.937 3.331 7.995", "Si 3.862 4.442 8.755", "Si 3.862 4.442 11.109", "Si -1.912 5.553 11.896", "Si -1.912 5.554 14.252", "Si 0.012 6.665 15.037", "Si 0.013 6.665 17.394", "Si 0.012 6.664 7.995", "Si 5.787 1.108 8.755", "Si 5.787 1.108 11.109", "Si 0.012 2.220 11.896", "Si 0.013 2.220 14.252", "Si 1.937 3.331 15.037", "Si 1.938 3.332 17.394", "H -1.912 3.331 6.500", "H -3.838 6.665 6.500", "H 1.937 3.331 6.500", "H 0.012 6.664 6.500", "Si 1.937 1.109 18.180", "Si 1.937 1.109 20.537", "Si 3.861 2.221 21.324", "Si 3.861 2.221 23.682", "Si -1.913 3.333 24.465", "Si -1.913 3.332 26.822", "Si 0.010 4.443 27.612", "Si 0.007 4.442 29.970", "Si 1.933 5.554 30.750", "Si 0.013 4.443 18.180", "Si 0.013 4.444 20.537", "Si 1.937 5.555 21.326", "Si 1.937 5.555 23.684", "Si -3.836 6.668 24.465", "Si -3.834 6.669 26.821", "Si 1.937 1.111 27.620", "Si 1.939 1.112 29.983", "Si 3.874 2.230 30.744", "Si 5.786 1.109 18.181", "Si 5.787 1.109 20.539", "Si 0.012 2.221 21.322", "Si 0.012 2.222 23.679", "Si 1.936 3.332 24.469", "Si 1.935 3.332 26.827", "Si 3.861 4.447 27.604", "Si 3.860 4.449 29.958", "Si -1.918 5.552 30.759", "Si 3.862 4.443 18.181", "Si 3.862 4.443 20.538", "Si -1.912 5.555 21.322", "Si -1.912 5.555 23.679", "Si 0.010 6.666 24.469", "Si 0.010 6.666 26.826", "Si 5.788 1.109 27.604", "Si 5.788 1.107 29.958", "Si 0.004 2.220 30.759", "Si 1.926 5.549 33.108", "Si 3.847 6.659 33.900", "Si 3.828 6.648 36.260", "Si 1.901 1.090 37.035", "Si 1.814 1.041 39.370", "Si 3.888 2.237 33.097", "Si -1.900 3.342 33.954", "Si -1.870 3.360 36.341", "Si 0.089 4.489 37.022", "Si 0.839 4.923 39.224", "Si -1.922 5.551 33.118", "Si 3.850 0.017 33.863", "Si 3.852 0.022 36.209", "Si 5.766 1.119 37.038", "Si 5.551 0.653 39.332", "Si 0.002 2.217 33.118", "Si 1.945 3.314 33.862", "Si 1.949 3.313 36.208", "Si 3.854 4.425 37.037", "Si 3.348 4.470 39.333", "Mo 3.651 2.101 41.125", "Si 0.976 6.480 41.372", "Si 2.255 4.263 41.372", "Mo 5.531 3.187 43.516", "Si 6.825 0.958 43.441", "Si 4.248 5.422 43.442", "Mo -0.229 4.306 45.781", "Si 1.061 2.067 45.776", "Si -1.523 6.543 45.776", "Mo -0.219 4.312 41.411", "Si 0.972 2.150 41.175", "Si -1.497 6.425 41.176", "Mo 1.708 5.424 43.544", "Si 3.007 3.172 43.493", "Si 4.256 1.008 43.493", "Mo 3.632 6.535 45.767", "Si 4.909 4.299 45.766", "Si 6.182 2.091 45.766", "Mo 3.594 6.514 41.117", "Si 4.988 4.286 41.163", "Si 6.212 2.166 41.162", "Mo 1.692 0.970 43.429", "Si -0.880 5.413 43.540", "Si 0.402 3.188 43.540", "Mo 3.610 2.077 45.772", "Si 1.062 6.522 45.786", "Si 2.334 4.316 45.786", "Mo 1.698 5.418 48.053", "Si 2.986 3.185 48.056", "Si 4.257 0.983 48.056", "Mo 3.622 6.529 50.330", "Si 4.912 4.296 50.329", "Si 6.182 2.094 50.328", "Mo 1.698 0.973 52.604", "Si -0.863 5.409 52.604", "Si 0.409 3.205 52.604", "Mo 3.623 2.084 54.880", "Si 1.062 6.520 54.880", "Si 2.334 4.316 54.880", "Mo 1.697 0.973 48.056", "Si -0.865 5.408 48.056", "Si 0.407 3.204 48.056", "Mo 3.623 2.084 50.331", "Si 1.063 6.519 50.331", "Si 2.333 4.317 50.331", "Mo 5.548 3.196 52.604", "Si 6.837 0.963 52.604", "Si 4.259 5.428 52.604", "Mo -0.227 4.307 54.880", "Si 1.062 2.075 54.880", "Si -1.516 6.539 54.880", "Mo 5.544 3.194 48.049", "Si 6.837 0.962 48.048", "Si 4.257 5.429 48.048", "Mo -0.227 4.307 50.329", "Si 1.062 2.073 50.331", "Si -1.517 6.540 50.331", "Mo 1.698 5.418 52.604", "Si 2.987 3.186 52.604", "Si 4.259 0.983 52.604", "Mo 3.623 6.529 54.880", "Si 4.912 4.297 54.880", "Si 6.184 2.094 54.880"], "doped": ["Si -1.913 3.330 7.837", "Si 0.012 4.442 8.596", "Si 0.007 4.438 10.951", "Si 1.930 5.549 11.738", "Si 1.926 5.545 14.095", "Si -3.849 6.655 14.883", "Si -3.854 6.652 17.241", "Si -3.837 6.664 7.837", "Si 1.937 1.108 8.596", "Si 1.931 1.104 10.951", "Si 3.855 2.215 11.738", "Si 3.851 2.211 14.094", "Si -1.925 3.321 14.882", "Si -1.929 3.318 17.239", "Si 1.937 3.331 7.837", "Si 3.862 4.442 8.596", "Si 3.856 4.438 10.951", "Si -1.919 5.548 11.738", "Si -1.924 5.545 14.095", "Si 0.000 6.656 14.881", "Si -0.004 6.652 17.239", "Si 0.012 6.664 7.837", "Si 5.787 1.108 8.596", "Si 5.781 1.104 10.951", "Si 0.005 2.215 11.738", "Si 0.001 2.210 14.095", "Si 1.925 3.321 14.881", "Si 1.921 3.318 17.239", "H -1.912 3.331 6.342", "H -3.838 6.665 6.342", "H 1.937 3.331 6.342", "H 0.012 6.664 6.342", "Si 1.920 1.095 18.026", "Si 1.916 1.092 20.384", "Si 3.838 2.202 21.175", "Si 3.833 2.199 23.534", "Si -1.940 3.311 24.318", "Si -1.946 3.308 26.677", "Si -0.025 4.418 27.477", "Si -0.033 4.414 29.842", "Si 1.897 5.528 30.620", "Si -0.005 4.429 18.023", "Si -0.009 4.426 20.380", "Si 1.913 5.536 21.170", "Si 1.908 5.533 23.527", "Si -3.865 6.645 24.303", "Si -3.869 6.643 26.656", "Si 1.898 1.083 27.459", "Si 1.892 1.080 29.817", "Si 3.829 2.198 30.551", "Si 5.769 1.095 18.027", "Si 5.764 1.092 20.385", "Si -0.011 2.204 21.168", "Si -0.016 2.202 23.525", "Si 1.906 3.311 24.319", "Si 1.899 3.309 26.678", "Si 3.826 4.426 27.450", "Si 3.819 4.428 29.805", "Si -1.964 5.529 30.621", "Si 3.844 4.428 18.027", "Si 3.840 4.425 20.385", "Si -1.934 5.536 21.168", "Si -1.939 5.532 23.525", "Si -0.018 6.642 24.319", "Si -0.023 6.638 26.678", "Si 5.757 1.080 27.450", "Si 5.755 1.074 29.804", "Si -0.033 2.185 30.621", "Si 1.884 5.520 32.986", "Si 3.798 6.627 33.813", "Si 3.777 6.616 36.197", "Si 1.854 1.058 36.978", "Si 1.812 1.043 39.343", "Si 3.835 2.201 32.888", "Si -1.972 3.296 33.759", "Si -1.996 3.285 36.129", "Si -0.018 4.423 36.595", "Sn 0.660 4.821 38.998", "Si -1.976 5.529 32.986", "Si 3.802 0.008 33.708", "Si 3.794 0.030 36.057", "Si 5.707 1.086 36.971", "Si 5.496 0.820 39.323", "Si -0.040 2.175 32.986", "Si 1.918 3.270 33.707", "Si 1.932 3.253 36.056", "Si 3.799 4.385 36.971", "Si 3.463 4.343 39.323", "Mo 3.657 2.106 41.099", "Si 0.999 6.482 41.334", "Si 2.266 4.285 41.335", "Mo 5.533 3.190 43.513", "Si 6.833 0.962 43.432", "Si 4.253 5.430 43.433", "Mo -0.224 4.311 45.780", "Si 1.068 2.072 45.776", "Si -1.517 6.549 45.777", "Mo -0.225 4.312 41.449", "Si 0.995 2.159 41.178", "Si -1.480 6.444 41.179", "Mo 1.719 5.433 43.536", "Si 3.012 3.182 43.481", "Si 4.265 1.011 43.480", "Mo 3.639 6.541 45.765", "Si 4.913 4.304 45.763", "Si 6.187 2.095 45.763", "Mo 3.603 6.522 41.091", "Si 5.005 4.305 41.168", "Si 6.235 2.176 41.167", "Mo 1.701 0.978 43.427", "Si -0.875 5.424 43.549", "Si 0.413 3.191 43.548", "Mo 3.615 2.082 45.769", "Si 1.069 6.527 45.779", "Si 2.341 4.322 45.779", "Mo 1.702 5.422 48.051", "Si 2.990 3.189 48.053", "Si 4.261 0.986 48.053", "Mo 3.624 6.531 50.329", "Si 4.913 4.298 50.327", "Si 6.184 2.096 50.327", "Mo 1.698 0.973 52.604", "Si -0.863 5.409 52.604", "Si 0.409 3.205 52.604", "Mo 3.623 2.084 54.881", "Si 1.062 6.520 54.881", "Si 2.334 4.316 54.881", "Mo 1.701 0.977 48.056", "Si -0.861 5.412 48.055", "Si 0.411 3.207 48.055", "Mo 3.625 2.086 50.330", "Si 1.065 6.521 50.330", "Si 2.335 4.319 50.329", "Mo 5.548 3.196 52.604", "Si 6.837 0.963 52.604", "Si 4.259 5.428 52.604", "Mo -0.227 4.307 54.881", "Si 1.062 2.075 54.881", "Si -1.516 6.539 54.881", "Mo 5.548 3.198 48.047", "Si 6.841 0.966 48.046", "Si 4.261 5.433 48.046", "Mo -0.225 4.309 50.329", "Si 1.064 2.075 50.330", "Si -1.515 6.541 50.330", "Mo 1.698 5.418 52.604", "Si 2.987 3.186 52.604", "Si 4.259 0.983 52.604", "Mo 3.623 6.529 54.881", "Si 4.912 4.297 54.881", "Si 6.184 2.094 54.881"]}, "notes_on_the_results": {"warnings": ["In r²SCAN a site in the first atomic layer of MoSi₂ is only 0.03 eV over the interface's lowest and gives a shift of −0.19 eV, so the shift hangs on which is taken.", "In r²SCAN the fit leaves MoSi₂ under a mean pressure of 7.0 GPa, which can move a misfitting dopant's energy there by tenths of an eV from a relaxed film's."]}, "run_times": ["r²SCAN relaxation in our DFT code, 23 runs (151 to 152 atoms): 147 to 277 s each on 16 vCPUs (AMD EPYC).", "search of the dopant's sites with the learned potential PET-MAD (151 atoms): 590 s on 16 vCPUs (AMD EPYC).", "r²SCAN single point in our DFT code, 27 runs (2 to 151 atoms): 3 to 590 s each on 16 vCPUs (AMD EPYC, Intel Xeon).", "HSE06 single point in our DFT code, 12 runs (151 atoms): 215 to 497 s each on 32 vCPUs (AMD EPYC).", "r²SCAN relaxation in our DFT code, 4 runs (604 atoms): 809 to 1,028 s each on 60 vCPUs (Intel Xeon).", "r²SCAN single point in our DFT code, 4 runs (604 atoms): 252 to 1,143 s each on 60 vCPUs (AMD EPYC, Intel Xeon).", "r²SCAN band edges of a bulk crystal in our DFT code, 2 runs (2 atoms): 5 s each on 16 vCPUs (AMD EPYC).", "HSE06 band edges of a bulk crystal in our DFT code (2 atoms): 7 s on 16 vCPUs (AMD EPYC)."]}